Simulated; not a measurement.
{"formula": "CsLiFe2Br8", "space_group": "C2/m", "property": "refractive index and optical absorption", "method": {"name": "r²SCAN+U+rVV10 by independent particles, moved to HSE06's gap, without excitons, local fields, phonons or spin–orbit coupling", "program": "dft", "known_error": "We have no test on magnets, and in our tests on 54 other crystals with direct gaps over 1.2 eV, it missed the refractive index measured below the gap by 3% on average."}, "notes": ["In a magnet one shift for all transitions is crude, and those within an ion's own shell, which colour many such crystals, are missing.", "The onsets share the error of HSE06's gap. In our tests on 44 magnetic insulators of 3d metals, HSE06 missed the measured gap, mostly an edge of absorption, by 0.7 eV on average, and was usually too wide.", "The remaining notes are on the crystal's structure and ground state.", "In our tests on five chlorides and bromides, the gap in r²SCAN with a U was up to 1.5 eV too narrow.", "r²SCAN+U+rVV10 can choose the wrong magnetic order, or give one to a crystal that really has none."], "structure": {"cell": {"a": 10.819, "b": 7.568, "c": 9.953, "beta": 102.07}, "sites": [["Cs", "2a", 0, 0, 0], ["Li", "2c", 0, 0, 0.5], ["Fe", "4i", 0.4027, 0, 0.7047], ["Br", "4i", 0.2469, 0, 0.5029], ["Br", "4i", 0.3259, 0, 0.9092], ["Br", "8j", 0.037, 0.2525, 0.7052]], "relaxed_in": "r²SCAN+U+rVV10 (U = 2.5 eV on Fe)", "starting_structure": "a calculated one from the Alexandria database"}, "values": {"refractive_index_at_long_wavelengths": 1.87, "electronic_permittivity": 3.51, "refractive_index_at_589_nm": 1.99, "refractive_index_at_589_nm_by_polarisation": {"at 39° from a": 1.97, "nearly perpendicular to the ac plane": 1.98, "at 50° from c": 2.01}, "birefringence_at_long_wavelengths": 0.019, "birefringence_at_589_nm": 0.034, "abbe_number": 7.8, "onset_of_direct_absorption_at_1_per_μm_eV": 2.95, "onset_above_band_gap_eV": 0.09, "onset_of_direct_absorption_at_10_per_μm_eV": 3.2, "direct_absorption_at_589_nm_per_μm": 0, "efficiency_of_an_ideal_solar_cell_0.5_μm_thick_by_direct_absorption_percent": 5.0}, "ground_state": {"method": "r²SCAN+U+rVV10", "program": "dft", "energy_above_hull_meV_per_atom": 37, "magnetic_order": "antiferromagnetic"}, "notes_on_the_results": {"notes": ["Every transition is moved up by 0.80 eV, which makes the least direct gap 2.93 eV, as in HSE06. The band gap in HSE06 is 2.86 eV, and without phonons nothing is absorbed between the two.", "The transition across r²SCAN+U+rVV10's least direct gap is weak: its Kane energy 2|p|²/m is 0.07 eV, as a mean over polarisations. That is summed over the 6 transitions within about 0.03 eV of the lowest. The first transition at that point whose mean Kane energy is 1 eV or more lies 2.85 eV higher.", "The polarisations' onsets lie close together: their spread, from where one reaches 1 per μm to where all do, is 0.05 eV.", "Up to 10 eV, the mean ε₂, smoothed by 0.1 eV, has peaks of 4.0 at 3.4 eV, 1.4 at 5.4 eV and 2.8 at 6.4 eV.", "Sunlight (AM1.5G) offers 2.7 mA/cm² above the band gap of 2.86 eV, of which a film 500 nm thick on a mirror, with no reflection at its front, absorbs 2.1 by direct transitions. With only the radiative loss of a perfect absorber with that gap, a film's efficiency would be 5.0%."]}, "run_times": {"this_property": ["HSE06 single point with band energies (24 atoms, 12 k-points, bands at 6 k-points, spin-polarised): 28 s on 32 vCPUs (AMD EPYC).", "r²SCAN+U+rVV10 single point with independent-particle optics (24 atoms, 54 k-points, 257 bands, k·p interpolation between the k-points, spin-polarised): 4.3 min on 16 vCPUs (Intel Xeon).", "r²SCAN+U+rVV10 single point with independent-particle optics (24 atoms, 54 k-points, 1 k-point for the optics, 67 empty bands, spin-polarised): 2.4 min on 16 vCPUs (Intel Xeon).", "Together these used 2.0 vCPU-hours."]}}